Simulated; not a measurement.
{"formula": "Ti3PdN", "space_group": "Imma", "property": "relaxed structure and formation energy", "method": {"name": "r²SCAN", "program": "dft", "known_error": "On compounds other than oxides and halides in our tests, it missed measured formation enthalpies by 0.06 eV per atom and volumes by 1.6% on average. Its competing phases and elements may have used one too. Put on one zero, their energies agreed within 0.13 meV per atom in nine of ten, but about one magnetic run in fifty ended in another state."}, "notes": ["A learned potential took the relaxation's first steps, and DFT finished it. No distortion of lower symmetry was looked for, except any that an order of spins or orbitals brings, so the crystal may be unstable against one.", "The hull is built from a list of measured and predicted phases of these elements, in the same method. Most of those were relaxed by a learned potential and then loosely by DFT, which in a few left the potential's cell as it was.", "In our tests the cohesive energies of 22 transition metals missed by 0.4 eV per atom on average, and a compound carries its elements' errors in proportion.", "The states at the Fermi level are averaged over about 0.1 eV.", "A label such as Ti1 counts that element's sites, in the structure's order.", "Our list of phases has no other structure of this formula, so none was compared."], "values": {"formation_energy_eV_per_atom": -1.123, "energy_above_hull_meV_per_atom": 0, "cohesive_energy_eV_per_atom": 5.71, "band_gap_eV": 0.0, "states_at_fermi_level_per_eV_per_atom": 0.58, "unenhanced_sommerfeld_coefficient_mJ_per_K2_per_mol_of_atoms": 1.38, "density_g_per_cm3": 6.41, "volume_Å3_per_atom": 13.67, "magnetic_order": "none", "dimensions_of_bonding": 3, "is_polar": false, "nearest_neighbours_Å": {"Ti–N": 2.06, "Ti–Pd": 2.57}, "neighbours": {"Ti1": "2 N at 2.07 Å (161° apart), 4 Pd (1 at 2.57, 2 at 2.93 and 1 at 3.21 Å) and 8 Ti (4 at 2.91 and 4 at 2.93 Å)", "Ti2": "2 N at 2.06 Å (166° apart), 4 Pd (2 at 2.71 and 2 at 3.08 Å) and 8 Ti (2 at 2.90, 2 at 2.91 and 4 at 2.93 Å)", "Pd": "12 Ti at 2.57 to 3.21 Å", "N": "6 Ti (4 at 2.06 and 2 at 2.07 Å) [NTi₆ octahedron]"}, "lowest_mixture_of_other_formulas": [{"formula": "Ti4Pd2N", "space_group": "Fd-3m", "share_of_atoms": 0.7, "formation_energy_eV_per_atom": -0.945, "structure_is_by_analogy": true}, {"formula": "Ti2N", "space_group": "P4_2/mnm", "share_of_atoms": 0.3, "formation_energy_eV_per_atom": -1.458, "structure_is_from": "the Materials Project"}], "energy_above_that_mixture_meV_per_atom": -24}, "structure": {"cell": {"a": 5.808, "b": 8.149, "c": 5.778}, "sites": [["Ti", "4e", 0, 0.25, 0.0584], ["Ti", "8g", 0.25, 0.5312, 0.25], ["Pd", "4e", 0, 0.25, 0.5025], ["N", "4a", 0, 0, 0]], "relaxed_in": "r²SCAN", "before_relaxation": {"source": "a calculated one from the Alexandria database", "space_group": "Imma", "cell": {"a": 5.839, "b": 8.188, "c": 5.814}, "sites": [["Ti", "4e", 0, 0.25, 0.0591], ["Ti", "8g", 0.25, 0.5319, 0.25], ["Pd", "4e", 0, 0.25, 0.5026], ["N", "4a", 0, 0, 0]]}}, "notes_on_the_results": {"notes": ["The formation energy is relative to ω-Ti (lower in r²SCAN than its usual form), fcc Pd (ferromagnetic in r²SCAN, unlike the real metal; the moments lower it by about 10 meV per atom) and N₂ molecules.", "The relaxed crystal is itself among the listed phases, one from Alexandria.", "No lower state came from starting with parallel or opposed spins. The first, coarse run had moments, which died in the relaxation."]}, "run_times": {"relaxation_and_ground_state": ["The learned potential PET-MAD, first guess at the structure, which DFT may not use (10 atoms): 15 s on 4 vCPUs (AMD EPYC).", "r²SCAN single point, 7 runs (10 atoms): from 11 s (6×6×6 k-mesh, light settings) to 24 s (9×9×9 k-mesh) on 4 vCPUs (AMD EPYC), summing to 1.9 min.", "r²SCAN single point, 5 runs (spin-polarised, light settings): from 16 s (10 atoms, 6×6×6 k-mesh) to 24 s (20 atoms, 108 k-points) on 16 vCPUs (AMD EPYC), summing to 91 s.", "r²SCAN relaxation, 3 runs (10 atoms): from 19 s to 20 s (both of those: 300 k-points, spin-polarised, 7 steps) on 16 vCPUs (AMD EPYC), summing to 58 s.", "r²SCAN single point with band energies (10 atoms, 7×7×7 k-mesh, bands at 244 k-points): 13 s on 16 vCPUs (AMD EPYC).", "Together these used 52 vCPU-minutes."]}}